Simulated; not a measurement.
{"formula": "SrCa2Pd7Pt2", "space_group": "R-3m", "property": "relaxed structure and formation energy", "method": {"name": "r²SCAN", "program": "our DFT code", "known_error": "On alloys and other crystals with few anions or none in our tests, it missed measured formation enthalpies by 0.05 eV per atom and volumes by 1.5% on average. Its competing phases and elements may have used any of our builds. Put on one zero, their energies agreed within 0.13 meV per atom in nine of ten, but about one magnetic run in fifty ended in another state."}, "notes": ["A learned potential took the relaxation's first steps, and DFT finished it. No distortion of lower symmetry was looked for, except any that an order of spins or orbitals brings, so the crystal may be unstable against one.", "The values with spin–orbit coupling rest on a further run, with no atom moved. All the others leave it out. In our tests on six compounds, our DFT code and VASP differed by 0.01 eV per atom on average in the coupling's effect on the formation energy.", "The hull is built from a list of measured and predicted phases of these elements, in the same method. Most of those were relaxed by a learned potential and then loosely by DFT, which in a few left the potential's cell as it was.", "In our tests the cohesive energies of 22 transition metals missed by 0.4 eV per atom on average, and a compound carries its elements' errors in proportion.", "The states at the Fermi level are averaged over about 0.1 eV.", "A label such as Pd1 counts that element's sites, in the structure's order.", "The formation energy is relative to fcc Sr (ferromagnetic in r²SCAN, unlike the real metal; the moments lower that metal by about 8 meV per Sr atom), fcc Ca, fcc Pd (ferromagnetic in r²SCAN, unlike the real metal; the moments lower that metal by about 10 meV per Pd atom) and fcc Pt.", "Our list of phases has no other structure of this formula, so none was compared."], "values": {"formation_energy_eV_per_atom": -0.577, "energy_above_hull_meV_per_atom": 76, "cohesive_energy_eV_per_atom": 4.41, "band_gap_eV": 0.0, "states_at_fermi_level_per_eV_per_atom": 0.85, "unenhanced_sommerfeld_coefficient_mJ_per_K2_per_mol_of_atoms": 2.0, "density_g_per_cm3": 9.67, "volume_Å3_per_atom": 18.65, "magnetic_order": "none", "formation_energy_with_spin_orbit_eV_per_atom": -0.567, "band_gap_with_spin_orbit_eV": 0.0, "states_at_fermi_level_with_spin_orbit_per_eV_per_atom": 0.83, "dimensions_of_bonding": 3, "is_polar": false, "nearest_neighbours_Å": {"Pd–Pd": 2.68, "Pd–Pt": 2.69, "Ca–Pd": 3.09, "Sr–Pt": 3.14}, "neighbours": {"Sr": "6 Pt at 3.14 Å, 12 Pd at 3.50 Å and 2 Ca at 3.69 Å", "Ca": "12 Pd (6 at 3.09, 3 at 3.21 and 3 at 3.25 Å), 3 Ca at 3.43 Å and 1 Sr at 3.69 Å", "Pd1": "6 Pd at 2.68 Å and 6 Ca at 3.21 Å [icosahedron]", "Pd2": "5 Pd (1 at 2.68, 2 at 2.69 and 2 at 2.74 Å), 2 Pt at 2.69 and 2.73 Å, 3 Ca (2 at 3.09 and 1 at 3.25 Å) and 2 Sr at 3.50 Å [icosahedron]", "Pt": "6 Pd (3 at 2.69 and 3 at 2.73 Å), 3 Sr at 3.14 Å and 3 Pt at 3.14 Å"}, "lowest_mixture_of_other_formulas": [{"formula": "SrCa2Pd8Pt", "space_group": "R-3m", "share_of_atoms": 0.833, "formation_energy_eV_per_atom": -0.618, "structure_is_from": "OQMD"}, {"formula": "SrCa2Pd2Pt7", "space_group": "R-3m", "share_of_atoms": 0.167, "formation_energy_eV_per_atom": -0.831, "structure_is_from": "OQMD"}], "energy_above_that_mixture_meV_per_atom": 76}, "structure": {"cell": {"a": 5.432, "c": 26.276}, "sites": [["Sr", "3a", 0, 0, 0], ["Ca", "6c", 0, 0, 0.1404], ["Pd", "3b", 0, 0, 0.5], ["Pd", "18h", 0.1652, 0.8348, 0.2491], ["Pt", "6c", 0, 0, 0.3327]], "relaxed_in": "r²SCAN", "before_relaxation": {"source": "a calculated one from the Open Quantum Materials Database", "space_group": "R-3m", "cell": {"a": 5.468, "c": 26.535}, "sites": [["Sr", "3a", 0, 0, 0], ["Ca", "6c", 0, 0, 0.1406], ["Pd", "3b", 0, 0, 0.5], ["Pd", "18h", 0.1651, 0.8349, 0.249], ["Pt", "6c", 0, 0, 0.3328]]}}, "notes_on_the_results": {"notes": ["No lower state came from starting with parallel or opposed spins."]}, "run_times": {"relaxation_and_ground_state": ["The learned potential PET-MAD, first guess at the structure, which DFT may not use (12 atoms): 17 s on 4 vCPUs (Intel Xeon).", "Our DFT code, r²SCAN single point, 12 runs (12 atoms): from 8 s (200 k-points, light settings) to 27 s (49 k-points, spin-polarised) on 4 vCPUs, summing to 3.5 min.", "Our DFT code, r²SCAN single point, 4 runs (spin-polarised, light settings): from 21 s (12 atoms, 196 k-points) to 32 s (24 atoms, 100 k-points) on 16 vCPUs, summing to 1.7 min.", "Our DFT code, r²SCAN relaxation (12 atoms, 196 k-points, 4 steps): 8 s on 16 vCPUs (AMD EPYC).", "Our DFT code, r²SCAN single point with band energies (12 atoms, 196 k-points, bands at 98 k-points): 10 s on 16 vCPUs (AMD EPYC).", "Our DFT code, r²SCAN single point with density of states (12 atoms, 108 k-points, 864-point k-mesh for the density of states): 12 s on 16 vCPUs (Intel Xeon).", "Our DFT code, r²SCAN+SOC single point with density of states (12 atoms, 108 k-points, 864-point k-mesh for the density of states): 30 s on 16 vCPUs (AMD EPYC).", "Together these used 59 vCPU-minutes."]}}